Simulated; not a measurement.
{"formula": "CaLa2Al", "space_group": "P4/mmm", "property": "orbital make-up of the electronic states", "method": {"name": "r²SCAN, with Löwdin's projections of the states", "program": "our DFT code", "known_error": "In our tests on 61 crystals, our DFT code and VASP agreed within 0.05 eV on a centre and 1 point on a share nine times in ten, but another choice of orbitals often changes a share by 10 to 60% of itself, and typically moves a centre by 0.1 eV, or by 0.3 for an early metal's d and 0.7 for a metal's p."}, "notes": ["Our DFT code projects the states on free atoms' orbitals, made orthogonal by Löwdin's method, and our own script averages over energy, so counts and shares are approximate.", "A shell's centre is the mean energy of the middle 80% of its filled states, over all its element's atoms, and its marks are the means around their 10% and 90% points. Its count includes its share of the bonds, so a formally empty shell has one too.", "Energies are from the Fermi level, and states are counted down to −12 eV, or −17 for La 5d and Al 3p. A shell may have gaps between its marks, so its centre is a mean and needn't be a level. Weight in a distant band can pull a mark far out, and the centre too.", "Densities of states are of both spins, and are converged to about 5%, except beside narrow peaks and in dips. Those at the Fermi level are averaged over about 0.1 eV, so beside a steep edge they take in its tail.", "The rest of the states lies in shells that aren't named, such as most elements' outer s, or in no orbital, as between the atoms. Most metals' empty p shells aren't projected on, so their neighbours' counts and shares take in part of that weight.", "The empty d shell of Ca is projected on for the shares, and not for the counts.", "The d shells of Ca and La are wide enough to take in part of the neighbours' states, so their weight in the filled states and at the Fermi level can be too high.", "The f shell of La is empty in the free atom, so its count is mixed in from other states, and its weight in the filled states and at the Fermi level depends much on the projection."], "caution": "The crystal's structure or ground state is in some doubt; see the notes after the results.", "values": {"filled_shells": {"La 5d": {"electrons_per_atom": 2.4, "centre_eV": -1.18, "lower_mark_eV": -3.6, "upper_mark_eV": -0.2}, "La 4f": {"electrons_per_atom": 0.1, "centre_eV": -0.82, "lower_mark_eV": -2.7, "upper_mark_eV": -0.1}, "Al 3p": {"electrons_per_atom": 1.9, "centre_eV": -1.46, "lower_mark_eV": -3.0, "upper_mark_eV": -0.4}}, "states_at_the_fermi_level_per_eV_per_atom": 0.94, "mean_states_per_eV_per_atom_in_ranges_from_the_fermi_level": {"−1.5 to 0 eV": 0.94, "−0.3 to 0 eV": 1.2, "0 to 0.3 eV": 0.97, "0 to 1.5 eV": 1.4}, "shares_at_the_fermi_level_percent": {"La 5d": 58, "Ca 3d": 13, "Al 3p": 8, "La 4f": 4, "the rest": 17}, "states_at_the_fermi_level_per_eV_per_atom_of_its_element": {"Ca 3d": 0.5, "La 5d": 1.09, "La 4f": 0.079, "Al 3p": 0.31}}, "structure": {"cell": {"a": 3.707, "c": 10.219}, "sites": [["Ca", "1a", 0, 0, 0], ["La", "2h", 0.5, 0.5, 0.3112], ["Al", "1b", 0, 0, 0.5]], "relaxed_in": "r²SCAN", "starting_structure": "a calculated one from the Alexandria database"}, "ground_state": {"method": "r²SCAN", "program": "our DFT code", "energy_above_hull_meV_per_atom": 93, "magnetic_order": "antiferromagnetic", "kind_of_order_is_decided_in_this_method": false}, "notes_on_the_results": {"notes": ["Within 1.5 eV of the Fermi level the density of states, per eV and atom and averaged over about 0.1 eV, is highest (2.21) at the upper end of that range. Within 1.5 eV of the Fermi level it is lowest (0.64) at −1.10 eV.", "The remaining notes are on the crystal's structure and ground state.", "The magnetic order is undecided, since the lowest states are too close to rank with confidence. DFT often gives a metal weak moments that the real one lacks, so this one's may not be real.", "In its magnetic order, a distortion strains the crystal by up to 0.3%, which is averaged out in the structure that is given."]}, "run_times": {"this_property": ["Our DFT code, r²SCAN single point with density of states, 4 runs (8 atoms, 200 k-points, 1,134-point k-mesh for the density of states, spin-polarised): 34 to 66 s each on 16 vCPUs, summing to 3.0 min.", "Of these, the runs added for the analysis of the shells (methods run: r²SCAN) used 22 vCPU-minutes.", "Of these, the runs added for the analysis of the Fermi level (methods run: r²SCAN) used 27 vCPU-minutes.", "A calculation may also rest on runs that weren't added for it."]}}